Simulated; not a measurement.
{"film": "amorphous InGaZnO₄ (cooled at 270 K/ps)", "defect": "an oxygen vacancy", "method": "Plane-wave PAW DFT in VASP 6.6.1, with the potentials In_d, Ga_d_GW, Zn, O and H, at 450 eV, in a periodic amorphous cell of about 72 metal atoms, made self-consistent at the one k-point (¼, ¼, ¼). Each run begins with a rough one in PBEsol, which in a charged cell gives a BRMIX warning, as it starts from neutral atoms. Every run is a single point at a structure that r²SCAN relaxed in our DFT code, in a cell that a learned potential had quenched. A defect's structure is a minimum from a search about one site. It needn't be the lowest there, nor its charge the stable one. The cell has one defect for about 100 O, and a uniform background cancels any charge. Its O are matched to the perfect film's by the least movement, which also names any vacant site, and a distance from the defect is from the nearest of that site and its H. r²SCAN and LAK are meta-GGAs, and HSE06 is a screened hybrid. A shift is a core electron's binding energy, as XPS sees it, less its element's mean in the perfect cell. An initial-state shift has no hole, and is that of the depth of r²SCAN's 1s level, for the metals too. A shift with the hole comes from the cost in total energy of taking an electron from one atom's O 1s, In 3d, Ga 2p or Zn 2p shell and out of the cell, while the valence electrons relax, without spin, and the atoms and the other core electrons are held. That cost less the 1s level's depth is set against its mean over eight O, or two atoms of that metal, drawn at random from the perfect cell, and the difference is added to the initial-state shift. A defect's cell is aligned with the perfect one on the levels of the half of the atoms that lie furthest from the defect. The atoms described are any hydroxyl's O, the nearest metal to any H on metal and, where electrons are trapped, the nearby metal or pair of metals whose spheres gain most s electrons in r²SCAN. Beside an H, those must also match the metals that hold the electrons in our DFT code. If that leaves no O or no metal, the most changed one is added, which is that within 4 Å whose 1s level the defect moves most, up or down. In, Ga and Zn count as bonded to O within 2.65, 2.35 and 2.5 Å, and to H within 2.45, 2.2 and 2.25, and H to O within 1.3.", "film's_making": "The film is modelled by 8 cubic, periodic and stoichiometric cells of 168 atoms, with no surface and no hydrogen of their own. A learned potential cooled each from a melt, at 270 K/ps from 1,900 to 700 K, at no pressure. r²SCAN relaxed the cells to zero pressure, though a cube keeps a shear stress of about 1 GPa, and aged them: it put a vacancy (neutral, and +2) or a proton at each O, or a hydride beside each metal atom, relaxed, undid that and relaxed again, and kept any form that was over 0.04 eV lower with no O–O or metal–metal bond. A wider search can still find lower ones. A sputtered or ALD film isn't made so, and its structure may differ.", "known_errors": "An initial-state shift can have the wrong sign beside a defect: in our first 450 or so defects, r²SCAN's hole added 0.4 to 1.0 eV at a hydroxyl, and took 0.3 to 1.0 eV from a metal with trapped electrons, 0.2 ± 0.1 from a hydride's metal and 0.1 ± 0.2 from an O beside a vacancy. Beside a charged defect that was alone, with no free carriers, the shifts would be roughly 0.2 eV higher for each positive charge and lower for each negative one, which can be 100% of them, and that isn't added. The few drawn atoms leave the zero of the shifts with a hole unsure by about 0.04 eV, or 8% of a shift of 0.5 eV. In five defects' cells, a cutoff of 600 eV or four k-points moved r²SCAN's shifts by at most 0.01 eV, or 2% of their mean size. Between gases, such shifts were within about 5% of those of PySCF with all electrons, though each metal had only two or three gases. No larger cell was tried, and no second code has repeated a film.", "lab_check": "Against hydroxyls' measured O 1s shifts in eight crystalline hydroxides and oxyhydroxides, r²SCAN's were 14% (0.16 eV) off on average, mostly too small, which passes our bar of 25%. LAK's and HSE06's were 12% off. In amorphous InGaZnO₄, ZnGa₂O₄ and ZnAl₂O₄, seven separations of O 1s from a metal's line, less the same in that metal's own oxide, were 92% (0.23 eV) off in r²SCAN, which misses that bar, though the sources themselves scatter by 0.1 to 0.3 eV. The shifts of metal–metal bonds in GaSe and InSe had the right sign and were 33% too small, but are too few for a test. No shift at a vacancy or a hydride was checked.", "series": "XPS shifts: oxygen vacancies in amorphous InGaZnO₄ (cooled at 270 K/ps)", "cell": {"name": "cell 5, site 112", "atoms_with_no_defect": "In24 Ga24 Zn24 O96", "side_Å": 12.91, "film's_density_g/cm³": 5.75}, "charge": "+2", "metals_about_the_vacant_site_in_the_perfect_film": "In2Ga", "atoms_within_4_Å_of_the_defect_or_described_below,_by_their_numbers_in_this_cell,_xyz_in_Å": "the vacant site: 0.00 0.00 0.00; Ga 39: 0.17 1.47 -1.51; O 78: 0.75 2.13 0.17; O 109: -0.67 -0.06 -2.19; In 13: 0.34 1.23 2.09; In 4: -1.73 -1.74 -1.38; O 156: -1.51 2.34 -1.32; O 117: 2.03 -2.27 -0.62; O 84: -3.15 -0.29 -0.51; O 79: 1.67 1.46 -2.51; O 163: -1.50 -3.00 0.21; O 115: 1.13 -0.24 3.17; Ga 34: 2.53 -2.07 1.11; O 147: -1.34 2.30 2.31; O 74: 3.38 -0.46 1.27; O 97: 1.26 -2.78 2.25; In 19: -1.52 3.47 0.49; O 149: -0.20 -2.90 -2.60; Ga 38: 2.45 2.97 0.68; O 81: 2.18 2.27 2.40", "about_this_form": ["The perfect film here is a lower form of the cell, to which the search for this defect led, though the drawn atoms are the first form's.", "The film doesn't go back once this defect is undone, so its changes include a lasting rearrangement."], "atoms": [{"line": "O 1s of atom 78", "is": "the most changed O within 4 Å", "neighbours_(and_how_many_O_each_metal_has)": "Ga at 1.89 Å (4 O), Ga at 1.97 Å (4 O), In at 2.16 Å (4 O)", "from_the_defect_Å": 2.27, "in_the_perfect_film": "Ga at 1.88 Å (4 O), Ga at 2.04 Å (5 O), In at 2.22 Å (6 O), In at 2.49 Å (5 O)", "moved_from_there_Å": 0.64, "initial-state_shift_in_r²SCAN_eV": 1.15, "of_which_the_change_from_the_perfect_film_eV": 0.92, "shift_with_the_hole_eV": {"r²SCAN": 1.09, "LAK": 1.12, "HSE06": 1.16}}, {"line": "Ga 2p of atom 39", "is": "the most changed metal within 4 Å", "neighbours": "O at 1.81, 1.87, 1.89 and 1.90 Å; nearest metal Ga at 2.97 Å", "from_the_defect_Å": 2.11, "in_the_perfect_film": "O at 1.86, 1.89, 1.94, 2.00 and 2.04 Å; nearest metal In at 3.11 Å", "moved_from_there_Å": 0.22, "initial-state_shift_in_r²SCAN_eV": 0.6, "of_which_the_change_from_the_perfect_film_eV": 0.89, "shift_with_the_hole_eV": {"r²SCAN": 0.63, "LAK": 0.58, "HSE06": 0.68}}], "other_atoms_within_4_Å": {"columns": "the atom (and its neighbours), its distance from the defect in Å, its initial-state shift in r²SCAN, and the change in that from the perfect film, in eV", "rows": ["O 109 (InGa2) 2.29 0.57 0.68", "In 13 (4 O, was 5 O) 2.45 0.93 0.79", "In 4 (5 O, was 6 O) 2.82 0.07 0.60", "O 156 (In2Ga, was In3Ga) 3.08 0.39 0.35", "O 117 (InGaZn) 3.11 -0.14 0.01", "O 84 (In2Zn) 3.21 0.01 0.39", "O 79 (GaZn2) 3.35 0.07 0.47", "O 163 (In2Zn) 3.36 -0.11 0.24", "O 115 (In2Ga, was In2GaZn) 3.37 0.35 0.49", "Ga 34 (4 O) 3.45 -0.30 -0.07", "O 147 (In3Zn) 3.52 0.60 0.45", "O 74 (In2Ga) 3.64 -0.13 -0.02", "O 97 (InGa2Zn) 3.79 0.10 -0.08", "In 19 (5 O, was 6 O) 3.82 0.49 0.32", "O 149 (In2GaZn) 3.90 0.08 0.41", "Ga 38 (4 O) 3.91 0.39 0.54", "O 81 (In2GaZn) 3.96 0.58 0.34"]}, "initial-state_shifts_in_r²SCAN_of_the_cell's_95_O": {"mean_change_from_the_perfect_film_of_the_13_within_4_Å_eV": 0.36, "greatest_eV": {"here": 1.24, "at_the_same_sites_in_the_perfect_film": 0.9}, "number_over_+0.8_eV": {"here": 6, "at_the_same_sites_in_the_perfect_film": 1}}, "rough_addition_to_the_shifts_beside_the_defect_if_it_were_alone,_with_no_background_or_free_carriers,_as_a_point_charge_in_the_film's_calculated_static_permittivity_eV": 0.42, "mean_seconds_for_one_hole_on_16_vCPUs,_with_the_last_two_starting_from_r²SCAN's_orbitals": {"the start in PBEsol": 288, "r²SCAN": 495, "LAK": 578, "HSE06": 3001}, "run_times": ["r²SCAN ground state, with core levels and field gradients, in VASP, 2 runs (167 to 168 atoms): 734 to 1,061 s each on 16 vCPUs (AMD EPYC).", "single points with a core hole in r²SCAN, then LAK, then HSE06, in VASP, 2 runs (167 atoms): 3,252 to 5,475 s each on 16 vCPUs (AMD EPYC, Intel Xeon).", "LAK ground state, with core levels and field gradients, in VASP (167 atoms): 1,335 s on 16 vCPUs (AMD EPYC).", "HSE06 ground state, with core levels and field gradients, in VASP (167 atoms): 5,434 s on 16 vCPUs (Intel Xeon)."]}